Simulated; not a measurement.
{"step": "Ta(CH3)3Cl2* → Ta(CH3)3Cl* + Cl*", "covered_by": "H*, 21 in the cell, or 13.8 a nm²", "face": "TaSi₂(10-12)", "about": "Part of a network of reactions for the thermal atomic layer deposition of TaSi2 on itself. The slab was cut from the crystal at rev-vdW-DF2's lattice (a = 4.800, c = 6.586 Å), and is 7.6 Å thick, with its lowest 52% of atoms held and Si outermost. In rev-vdW-DF2 it had the lowest surface energy of 24 endings of 6 low-index faces that aren't polar, each in its smallest cell, at chemical potentials midway between those of the film's equilibria with its two neighbouring solids. In rev-vdW-DF2's tests of this slab with Cl, CO and an adatom, a finer k-mesh than the energies' moved an energy of adsorption by up to 0.009 eV (0.6%), a wider cell (where the site was the same) by 0.01 eV (0.7%), and more held layers by 0.06 eV (3.8%), where the percentages are of those energies' mean size.", "method": "Plane-wave PAW DFT in our DFT code. rev-vdW-DF2 made the structures and vibrations, from starts that learned potentials proposed, and r²SCAN+rVV10, optB88-vdW and RPBE are single points on those structures. optB88-vdW is close kin to rev-vdW-DF2, so their agreement shows little. RPBE has no dispersion, so it binds large fragments too weakly, to the slab and to each other. A star marks what is adsorbed. Energies are electronic, with no zero-point energy unless they say so. PET-MAD ran with D3 dispersion. The slab is Ta27Si60, with its lowest 45 atoms held, in a cell of 1.53 nm² by 27.5 Å, with a dipole correction. Its k-mesh is 2×2 shifted for structures and 3×3 shifted for energies, which are extrapolated from a Gaussian smearing of 0.2 eV. Each energy had a search for lower electronic states. rev-vdW-DF2's also tested for a magnet, and the other methods have spin only where it found one. In a bond or a structure the slab's atoms are marked (s) and the layer's (l), and z is from the slab's highest atom under the layer alone. Atoms count as bonded within 1.22 times the sum of their covalent radii plus 0.1 Å, and hollows of different stacking aren't told apart. Wavenumbers are with the slab held still, so by the reduced mass the stretch of a bond to one of its atoms is too low, by up to about half where that atom is much the lighter. The layer is held still too, so the stretch of a heavy atom's bond to one of its light atoms can be several times too low. The layer's copies are spectators, and whatever the equation names is added to them. Every structure has that same count, which stay whole on the slab but are arranged anew, and its energy is taken against the layer alone, as its own search arranged it, which needn't be the lowest way. What is added can squeeze the spectators into the rest of a small cell, which can cost more than on a wide face at this coverage. Only a metal atom that is added, bare or in a complex, may bond to spectators, and not if one of its ligands is their like. Any other bond to one counts as another species, and so as another step. Whether such a layer would form, or last at a process's temperature, isn't tested here. Each reactant and product is at its lowest found, in a cell of its own with the whole layer. But Ta(CH3)3Cl2* was sought by landing the free molecule, so a lower form may lie behind a barrier. A path may pass through such a form, and the values still count from the given one.", "the_layer_alone_in_rev-vdW-DF2": {"copies_by_their_bonds": {"H to 1 Si and 1 Ta": 13, "H to 1 Si": 7, "H to 2 Ta": 1}}, "search": "The learned potential PET-MAD began 18 scans and 40 guesses with the bonds half made, tried tops in 64 further arrangements of the spectators, and refined the lowest. DFT tried 3 of its lowest paths, and a lower one may exist. Moves between sites, of the spectators too, are taken to be faster than the step.", "known_errors": ["Against 15 barriers of small molecules on Ru, Rh, Ir and NiAl, derived from measurements (three are those of functionals that match molecular beams, one of them RPBE), the mean absolute error was 0.41 eV (46% of the mean size) in rev-vdW-DF2, 0.50 (55%) in r²SCAN+rVV10, 0.35 (39%) in optB88-vdW and 0.16 (18%) in RPBE. On average rev-vdW-DF2 put the 7 from the gas 0.56 eV (77%) too low, the 5 splittings on the surface 0.29 eV (31%) too low and the 3 recombinations 0.28 eV (22%) too high. In rev-vdW-DF2, 29 differences between them of over 0.2 eV (0.87 on average) were 58% off, and 86% had the right sign. So rev-vdW-DF2 missed our pass mark (0.2 eV and 25%, with differences under 50% off and 85% right in sign). RPBE met it. Trends between faces are barely tested. No measured case had a halogen, a precursor or a large ligand, or was on Mo or a silicide.", "In all 26 whole reactions that were checked against tabulated enthalpies (of metal halides, carbonyls and RuO₄), all four methods put the way from the gaseous precursor to the film too far uphill, by a mean 1.6 to 1.9 eV a molecule (47% to 57% of the mean size). Their spread doesn't show this error, and how it's shared among the steps is unknown.", "That check is of clean faces. Among spectators only two values were checked, water's binding among O on Ru and CO's barrier to burning among O on Rh (with 0.44 of a layer, against the measured 0.5), and the mean absolute error was 0.18 eV (20% of the mean size) in rev-vdW-DF2, 0.33 (37%) in r²SCAN+rVV10, 0.18 (21%) in optB88-vdW and 0.27 (30%) in RPBE. These are too few for a pass.", "A lower arrangement may exist. A fragment that is no step's reactant has seldom had such a start.", "Of 161 random states and tops on covered faces, a search twice as long from another seed found one lower by over 0.1 eV for 29 (18%), by 1.12 eV at most, and only a higher one for 25. It found one for 1 of the 2 that had none.", "In 14 random cases with no spin in the narrower cells, VASP's r²SCAN+rVV10 gave the saddles' heights over their two ends within 0.008 eV of this program's on average (1.0% of their mean size), and 0.04 eV at worst."], "outcome": "The top is a saddle that was converged on DFT's forces, with a negative curvature along its mode. DFT relaxations from its two sides gave the structures before and after it. Those could stop at 0.05 eV/Å, so either may be a shelf and no true minimum.", "top_above_the_reactants_eV": {"covered": {"rev-vdW-DF2": 0.98, "r²SCAN+rVV10": 1.03, "optB88-vdW": 0.96, "RPBE": 1.26, "range": "0.30 eV, 28% of their mean size (0.07 eV without RPBE)"}, "clean": {"rev-vdW-DF2": 0.24, "r²SCAN+rVV10": 0.24, "optB88-vdW": 0.24, "RPBE": 0.22}}, "top_above_the_free_molecule_eV": {"covered": {"rev-vdW-DF2": 0.4, "r²SCAN+rVV10": 0.41, "optB88-vdW": 0.22, "RPBE": 1.63, "range": "1.41 eV, 212% of their mean size (0.19 eV without RPBE)", "signs": "agree"}, "clean": {"rev-vdW-DF2": -1.01, "r²SCAN+rVV10": -1.02, "optB88-vdW": -0.85, "RPBE": 1.1}}, "rise_of_the_top_from_the_clean_face_eV": {"rev-vdW-DF2": 1.41, "r²SCAN+rVV10": 1.43, "optB88-vdW": 1.06, "RPBE": 0.53, "range": "0.90 eV, 81% of their mean size (0.37 eV without RPBE)", "signs": "agree"}, "rates": {"about": "By transition-state theory, at kT/h over the highest in free energy of the top and the two sides, with no tunnelling, diffusion or count of equivalent paths. Where two fragments meet, a constant is per site, and is to be multiplied by both coverages. The adsorbate's atoms vibrate harmonically on a rigid slab, with imaginary modes and those under 50 cm⁻¹ raised to that, which understates the entropy of what is loosely bound. They leave out the layer's own vibrations and the entropy of its arrangements. The products apart have no energy here, so no rise to them is counted.", "°C": [200, 300, 400], "forward": {"rev-vdW-DF2_zero_point_change_to_the_top_eV": -0.04, "rev-vdW-DF2_prefactor_over_the_top_at_300_°C_per_s": "5.2e+11", "log10_rate_constant_per_s": {"rev-vdW-DF2": [1.6, 3.4, 4.7], "r²SCAN+rVV10": [1.2, 3.0, 4.3], "optB88-vdW": [1.8, 3.6, 4.8], "RPBE": [-1.3, 0.9, 2.6], "range": [3.1, 2.7, 2.2], "range_without_RPBE": [0.6, 0.6, 0.5]}}, "from_the_gas": {"about": "Of an ideal gas that is trapped at every collision, and then either leaves or takes this step, on 15 sites a nm². It assumes a free way to where the path begins, which may be a ready hole in the layer, so the real chance may be orders of magnitude lower.", "collisions_per_site_and_s_at_10_Pa": [4700.0, 4300.0, 3900.0], "log10_chance_per_collision_if_the_way_in_is_free": {"rev-vdW-DF2": [-10.3, -9.4, -8.8], "r²SCAN+rVV10": [-10.5, -9.5, -8.9], "optB88-vdW": [-8.4, -7.8, -7.4], "RPBE": [-23.5, -20.3, -18.0], "range": [15.1, 12.5, 10.6], "range_without_RPBE": [2.1, 1.7, 1.5]}}}, "in_rev-vdW-DF2": {"apart": {"Ta(CH3)3Cl2*": "it lies clear of the slab"}, "along_the_path": {"before": {"eV_against_the_top_on_the_structures_mesh": -0.9, "parting_Ta1–Cl15_Å": 2.33, "bonded": "it lies clear of the slab"}, "top": {"eV_against_the_top_on_the_structures_mesh": 0.0, "parting_Ta1–Cl15_Å": 3.36, "bonded": "Cl to 1 Si; Ta to a spectator's H"}, "after": {"eV_against_the_top_on_the_structures_mesh": -0.08, "parting_Ta1–Cl15_Å": 4.28, "bonded": "Ta to 1 Si; Cl to 1 Si; Ta to a spectator's H"}}, "at_the_top": {"bonds_to_the_slab_Å": {"Cl15–Si(s)": [2.17]}, "own_bonds_Å": {"Ta1–C2": 2.14, "Ta1–C6": 2.14, "Ta1–C10": 2.12, "Ta1–Cl14": 2.27}, "bader_charge_e": -0.24, "bader_charges_e": {"Ta1": 2.18, "C2": -0.46, "C6": -0.46, "C10": -0.47, "Cl14": -0.54, "Cl15": -0.73}, "work_function_eV": {"the_layer_alone": 4.7, "with_it": 4.1}, "wavenumbers_cm-1": "23i 26 59 68 73 91 102 109 118 141 149 163 183 189 224 231 287 374 443 477 484 499 526 545 580 588 714 1140 1145 1153 1341 1347 1357 1362 1365 1372 2871 2884 2913 2932 2949 2987 3024 3031 3032", "to_the_nearest_spectators_Å": ["Ta1–H(l) 1.88", "H3–H(l) 2.24", "H7–H(l) 2.42"], "structure_Å": "Ta1 0.00 0.00 2.95; C2 1.16 1.69 2.34; H3 0.58 2.27 1.59; H4 2.16 1.50 1.92; H5 1.25 2.32 3.25; C6 -0.36 -2.04 2.42; H7 -1.38 -2.03 1.99; H8 -0.43 -2.57 3.39; H9 0.28 -2.61 1.74; C10 1.07 -0.39 4.75; H11 1.96 -1.02 4.62; H12 1.36 0.57 5.21; H13 0.37 -0.90 5.43; Cl14 -2.02 0.85 3.56; Cl15 2.99 -1.17 1.97; Si(s) 2.80 -2.26 0.10; H(l) 0.34 -0.17 1.11; H(l) -1.15 2.88 0.31; H(l) -2.97 -3.65 1.14"}}, "notes": ["Ta(CH3)3Cl2* is bound differently on the clean face (Ta to 3 Si and 3 Ta; C to 1 Si; C to 1 Ta; H to 1 Ta; Cl to 1 Ta (×2)), so the two faces' values are of unlike states.", "The two faces' tops are bound in unlike ways, so their difference includes a change of path.", "In RPBE the reactant lies above the free molecule at this structure, so barriers and rates from that state mean little there."], "notes_on_the_results": {"doubts": ["The top, with the layer, moves an atom of the slab by about 1.63 Å, so it doesn't simply lie on the face as that was cut."]}, "run_times": ["a search for a fragment's layers with the learned potential PET-MAD (123 atoms): 3,215 s on 16 vCPUs (AMD EPYC).", "anneals by molecular dynamics, and relaxations with a learned potential, and not DFT (108 atoms): 115 s on one shared H100.", "relaxations with a learned potential, and not DFT (108 atoms): 1 s on one shared H100.", "rev-vdW-DF2 relaxation of a slab in our DFT code, 5 runs (108 atoms): 78 to 181 s each on 16 vCPUs (AMD EPYC, Intel Xeon).", "rev-vdW-DF2 single point on a slab in our DFT code, with a search for lower electronic states, 4 runs (108 to 123 atoms): 32 to 615 s each on 16 vCPUs (AMD EPYC, Intel Xeon).", "a search for a fragment's poses with the learned potential PET-MAD (102 atoms): 1,146 s on 16 vCPUs (AMD EPYC).", "a search for a step's saddles with the learned potential PET-MAD, 2 runs (102 to 123 atoms): 1,144 to 2,224 s each on 16 vCPUs (AMD EPYC, Intel Xeon).", "a search for a fragment's poses among spectators with the learned potential PET-MAD (123 atoms): 1,249 s on 16 vCPUs (Intel Xeon).", "rev-vdW-DF2 search for a saddle and its ends in our DFT code, with the learned potential PET-MAD choosing the steps (123 atoms): 7,270 s on 16 vCPUs (Intel Xeon).", "r²SCAN+rVV10 single point on a slab in our DFT code, with a search for lower electronic states, 2 runs (108 to 123 atoms): 228 to 696 s each on 16 vCPUs (AMD EPYC, Intel Xeon).", "optB88-vdW single point on a slab in our DFT code, with a search for lower electronic states, 2 runs (108 to 123 atoms): 122 to 147 s each on 16 vCPUs (Intel Xeon).", "RPBE single point on a slab in our DFT code, with a search for lower electronic states, 2 runs (108 to 123 atoms): 64 to 101 s each on 16 vCPUs (AMD EPYC, Intel Xeon).", "rev-vdW-DF2 force constants of an adsorbate by finite differences in our DFT code, 3 runs (123 atoms): 1,074 to 1,299 s each on 16 vCPUs (Intel Xeon)."]}